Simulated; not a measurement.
{"formula": "CsBiSnCl6", "space_group": "P312", "property": "refractive index and optical absorption", "method": {"name": "r²SCAN with spin–orbit coupling, by independent particles, with the shift that would give HSE06's gap without the coupling, and without excitons, local fields or phonons", "program": "dft", "known_error": "In our tests it missed 15 measured gaps of compounds of Tl, Pb or Bi by 0.4 eV on average, mostly too low, and eight refractive indices were 4% too high."}, "notes": ["Each transition is smeared by 0.1 eV, which limits how well an onset is placed.", "The remaining notes are on the crystal's structure and ground state.", "Without spin–orbit coupling, the gap in r²SCAN+rVV10 of a compound of Pb, Bi or Po can be far wider than the real one, as it is in PbTe and Bi₂Te₃.", "With spin–orbit coupling a gap in r²SCAN+rVV10 is usually too narrow, so it needn't be nearer the real one than the gap without."], "values": {"refractive_index_at_long_wavelengths": 1.88, "electronic_permittivity": 3.54, "refractive_index_at_589_nm": 1.96, "refractive_index_at_589_nm_by_polarisation": {"across c": 1.97, "along c": 1.95}, "birefringence_at_long_wavelengths": 0.017, "birefringence_at_589_nm": 0.021, "abbe_number": 14, "onset_of_direct_absorption_at_1_per_μm_eV": 3.76, "onset_above_band_gap_eV": 0.83, "onset_of_direct_absorption_at_10_per_μm_eV": 3.86, "direct_absorption_at_589_nm_per_μm": 0, "efficiency_of_an_ideal_solar_cell_0.5_μm_thick_by_direct_absorption_percent": 1.6}, "structure": {"cell": {"a": 7.275, "c": 7.255}, "sites": [["Cs", "1a", 0, 0, 0], ["Bi", "1d", "1/3", "2/3", 0.5], ["Sn", "1f", "2/3", "1/3", 0.5], ["Cl", "6l", 0.0126, 0.3872, 0.2784]], "relaxed_in": "r²SCAN+rVV10", "starting_structure": "a calculated one from the Alexandria database"}, "ground_state": {"method": "r²SCAN+rVV10", "program": "dft", "energy_above_hull_meV_per_atom": 68, "magnetic_order": "none"}, "notes_on_the_results": {"notes": ["Every transition is moved up by 0.52 eV, which without the coupling would make the least direct gap 3.81 eV, as in HSE06. The coupling narrows r²SCAN's least direct gap by 0.88 eV, to 2.41 eV, which the shift makes 2.93 eV. It narrows r²SCAN's band gap by 0.82 eV, and the same change turns the 3.74 eV in HSE06 into 2.92 eV.", "Direct absorption that is under 1 per μm, but can still matter in a thick piece, begins at the least direct gap of 2.93 eV.", "The polarisations' onsets lie close together: their spread, from where one reaches 1 per μm to where all do, is 0.01 eV.", "Up to 10 eV, the mean ε₂, smoothed by 0.1 eV, has peaks of 3.1 at 4.0 eV, 5.9 at 5.3 eV, 4.7 at 6.8 eV and 1.7 at 9.5 eV.", "Sunlight (AM1.5G) offers 2.3 mA/cm² above the band gap of 2.92 eV, of which a film 500 nm thick on a mirror, with no reflection at its front, absorbs 0.7. With only the radiative loss of a perfect absorber with that gap, a film's efficiency would be 1.6%.", "Without the coupling, by the same functional and shift, absorption would reach 1 per μm at 3.93 eV, which is 0.19 eV above its band gap of 3.74 eV; the spread between polarisations would be 0.22 eV; the index at 589 nm would be 1.92; the Abbe number would be 18.9; a film's efficiency would be 0.1%."]}, "run_times": {"this_property": ["r²SCAN single point, 2 runs (9 atoms): 12 s (4×4×4 k-mesh) and 15 s (5×5×5 k-mesh) on 4 vCPUs (Intel Xeon).", "r²SCAN single point with band energies, 2 runs (9 atoms, 4×4×4 k-mesh): 8 s (bands at 10 k-points) and 12 s (bands at 35 k-points) on 4 vCPUs (AMD EPYC).", "HSE06 single point with band energies (9 atoms, 3×3×3 k-mesh, bands at 4 k-points): 18 s on 16 vCPUs (AMD EPYC).", "r²SCAN+SOC single point with band energies (9 atoms, 4×4×4 k-mesh, with a search for the band edges over many further k-points): 11 s on 16 vCPUs (AMD EPYC).", "r²SCAN+SOC single point with independent-particle optics (9 atoms, 4×4×4 k-mesh, 16×16×16 k-mesh for the optics, 194 bands): 9.4 min on 16 vCPUs (Intel Xeon).", "r²SCAN single point with independent-particle optics (9 atoms, 4×4×4 k-mesh, 16×16×16 k-mesh for the optics, 97 bands): 51 s on 16 vCPUs (AMD EPYC).", "r²SCAN single point with independent-particle optics (9 atoms, 4×4×4 k-mesh, 97 bands, k·p interpolation between the k-points): 44 s on 4 vCPUs (AMD EPYC).", "Together these used 3.0 vCPU-hours."]}}